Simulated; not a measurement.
{"material": "amorphous Si₆₉Al₁₇Ca₁₄ oxynitride with 25% N", "nominal_atomic_percent": {"Al": 6.59, "Ca": 5.43, "N": 15.3, "O": 45.91, "Si": 26.77}, "how_its_cells_were_made": "The learned potential PET-MAD-S 1.6 cooled 6 melts of about 100 atoms (starting temperature 3600 to 4400 K) at 79 to 96 K/ps, with its pressure corrected to DFT's, to 45% of their starting temperature, and then to 300 K in a few ps. VASP, in r²SCAN+rVV10 without spin, then relaxed each glass's atoms and volume at 0 K. Springs kept the hot anions from pairing. So fast a quench leaves more disorder than a real glass has, and the composition may really crystallise or unmix.", "cell": "Number 6 of 6. One cell's values scatter about the glass's.", "atoms_in_the_cell": {"Al": 7, "Ca": 5, "N": 15, "O": 47, "Si": 27}, "structure": {"method": "A learned potential's quench, last relaxed in r²SCAN+rVV10 by our DFT code.", "cubic_cell_side_angstrom": 11.268, "positions_angstrom": {"Al": [[2.4, 5.13, 10.89], [10.77, 7.22, 6.98], [9.15, 9.48, 7.25], [8.06, 5.57, 11.0], [1.59, 10.46, 3.93], [7.02, 0.43, 7.75], [7.24, 9.97, 5.54]], "Ca": [[1.06, 0.42, 7.03], [1.32, 8.32, 0.84], [1.42, 2.02, 10.1], [6.63, 3.01, 9.5], [6.8, 5.53, 3.27]], "N": [[3.76, 2.38, 2.05], [7.22, 5.1, 5.48], [9.91, 8.25, 8.27], [9.69, 5.76, 6.82], [8.78, 9.03, 5.5], [7.74, 3.37, 2.67], [9.27, 6.33, 4.04], [9.24, 8.71, 2.78], [1.3, 7.66, 7.47], [2.54, 0.69, 3.43], [6.59, 9.41, 3.88], [10.32, 4.27, 2.3], [9.3, 6.07, 9.74], [11.16, 7.88, 5.27], [8.46, 6.37, 1.38]], "O": [[6.44, 5.69, 10.18], [2.7, 0.83, 8.7], [10.28, 11.26, 1.37], [4.04, 9.43, 4.35], [5.47, 7.36, 0.94], [4.25, 10.0, 8.2], [1.99, 8.92, 2.97], [3.6, 3.82, 11.01], [7.37, 6.85, 8.01], [7.42, 10.05, 7.41], [11.16, 10.79, 3.79], [6.05, 2.86, 6.82], [4.13, 0.9, 6.6], [5.44, 5.12, 7.77], [1.93, 0.75, 0.58], [7.19, 9.44, 1.24], [2.59, 7.45, 5.14], [11.14, 1.83, 8.4], [10.64, 2.37, 0.25], [5.27, 0.38, 3.38], [9.48, 3.78, 4.84], [7.83, 4.33, 8.04], [5.23, 9.39, 10.57], [10.08, 10.99, 7.48], [9.66, 8.46, 11.14], [4.69, 2.41, 4.64], [9.86, 0.32, 10.1], [4.9, 4.93, 1.76], [8.09, 3.84, 11.17], [8.17, 1.42, 0.63], [4.93, 7.5, 8.76], [4.67, 9.65, 1.84], [10.04, 1.82, 3.29], [0.92, 4.35, 0.11], [5.59, 0.89, 8.72], [8.43, 11.15, 3.19], [6.58, 0.54, 5.93], [0.48, 7.49, 10.1], [2.77, 8.48, 9.79], [8.28, 1.44, 8.4], [2.88, 6.44, 0.76], [2.35, 5.87, 9.34], [4.04, 7.03, 3.05], [1.13, 2.72, 2.17], [5.94, 2.8, 0.56], [1.69, 9.92, 5.66], [10.84, 6.99, 1.77]], "Si": [[6.02, 6.32, 8.74], [3.16, 8.16, 3.83], [5.38, 1.7, 5.91], [9.83, 0.92, 8.57], [10.01, 0.24, 2.97], [8.93, 5.24, 5.38], [9.68, 8.07, 4.44], [8.66, 5.81, 8.17], [4.28, 6.44, 1.56], [4.12, 0.36, 8.16], [4.07, 1.47, 3.44], [5.69, 8.97, 0.79], [9.29, 3.24, 3.32], [9.79, 5.84, 2.45], [5.14, 10.06, 3.36], [7.85, 9.68, 2.78], [0.11, 3.51, 1.22], [7.54, 2.88, 1.09], [1.4, 8.29, 5.9], [9.39, 7.82, 1.33], [9.71, 1.02, 0.27], [4.52, 3.45, 1.03], [6.62, 4.42, 6.84], [1.77, 7.34, 9.03], [2.21, 1.53, 1.93], [10.09, 7.59, 9.76], [4.3, 8.86, 9.33]]}}, "density": {"method": "The volume that VASP's r²SCAN+rVV10 gave after the learned potential's quench.", "known_error": "It was 4% from the measured density (root mean square) in 45 oxide glasses and dense films.", "g_per_cm3": 2.45}, "thermal_conductivity": {"method": "Calculated by the harmonic theory of Allen and Feldman, in r²SCAN+rVV10 without spin, by our plane-wave PAW DFT code. That relaxed the cell's atoms again at its volume, to 0.003 eV/Å, and found its force constants by perturbation theory, at 500 eV and Γ. They were interpolated to 4×4×4 wavevectors, with the long-ranged forces of the Born charges. A mode's diffusivity sums its couplings to the others by the heat flux, and we gave that sum's delta function a Gaussian's standard deviation of 1.5 meV, which is four spacings of the lower half of the modes. The modes have Bose–Einstein statistics, and the structure is frozen at every temperature. Anharmonicity, the long free paths of sound waves, any electrons' heat and a film's interfaces are left out.", "known_error": "It usually reads low, and it failed its check on films. For about 55 bulk oxide glasses at room temperature, it gave a median 0.8 of the measured value, and 0.65 to 1.1 for eight in ten. About a quarter of those were measured as diffusivities, which we multiplied by our own heat capacities. For 19 oxide and nitride films the median was 0.8 too, but that range was 0.5 to 1.6, and it predicted the changes between one laboratory's films no better than assuming none. In–Zn and In–Ga–Zn oxides read 0.45 to 0.75, and no oxide of Hf or Zr could be checked. Other temperatures are nearly unchecked, and the cold values can be much lower still, as Si₃N₄'s was at 100 K.", "at_300_k_w_per_m_k": 0.878, "along_x_y_and_z_at_300_k_w_per_m_k": [0.909, 0.815, 0.91], "by_temperature_w_per_m_k": {"100 K": 0.397, "150 K": 0.577, "200 K": 0.708, "250 K": 0.805, "300 K": 0.878, "400 K": 0.978, "500 K": 1.04, "600 K": 1.08}}, "dielectric_response": {"method": "Perturbation theory in r²SCAN+rVV10 by our DFT code, on a shifted 2×2×2 mesh, with the ions' part from the harmonic modes at Γ. One soft mode can dominate that part in a cell.", "known_error": "These weren't themselves checked against measurements. In 356 oxide cells both constants were a median 2% above those of a method in VASP, whose static constant erred by about 25% against measured oxides. That one was 1.6 to 1.8 times too high for five of nine films with much La or Zr, and only 0.4 to 0.6 of the four highest measured constants, those of Nb₂O₅, SrTa₂O₆, LaLuO₃ and a bismuth borate.", "electronic_dielectric_constant": 2.58, "static_dielectric_constant": 5.9, "mean_born_charges_e": {"Al": 2.54, "Ca": 2.38, "N": -2.09, "O": -1.73, "Si": 3.07}}, "run_times": ["r²SCAN+rVV10 relaxation, perturbation theory with a field and Allen–Feldman sums in our DFT code (101 atoms): 412 s on 16 vCPUs (AMD EPYC)."]}